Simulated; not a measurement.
{"formula": "Nd2NCl2F", "space_group": "Ibam", "property": "band gap", "method": {"name": "HSE06, without phonons or spin–orbit coupling", "program": "our DFT code", "known_error": "In our tests on six semiconductors with 4f electrons in the core, HSE06's gap was narrower than the measured one, mostly an edge of absorption, by 0.35 eV on average and by up to 0.6."}, "notes": ["Real 4f levels can lie within the gap, and absorb light below it.", "Coordinates of k are in the reciprocal axes of the conventional cell.", "The remaining notes are on the crystal's structure and ground state.", "Nd is calculated as trivalent, with its 4f electrons held in the core, so their moment and levels are left out. Its PAW file is pslibrary's, regenerated with an added f projector that was set by agreement with VASP."], "values": {"band_gap_eV": 3.65, "gap_type": "indirect", "valence_top_at": "zone-boundary point k = (0.5, 0.5, 0)", "conduction_bottom_at": "Γ", "least_direct_gap_eV": 3.76, "least_direct_gap_at": "Γ"}, "structure": {"cell": {"a": 5.822, "b": 13.546, "c": 5.885}, "sites": [["Nd", "8j", 0.2171, 0.0904, 0], ["N", "4a", 0, 0, 0.25], ["Cl", "8j", 0.2233, 0.3146, 0], ["F", "4b", 0.5, 0, 0.25]], "relaxed_in": "r²SCAN", "starting_structure": "a calculated one, made by putting other elements into a structure from the Materials Project or the Crystallography Open Database and relaxing it with the learned potential PET-OMat"}, "ground_state": {"method": "r²SCAN", "program": "our DFT code", "energy_above_hull_meV_per_atom": 0, "band_gap_eV": 2.94, "magnetic_order_without_4f_moments": "none"}, "run_times": {"this_property": ["Our DFT code, HSE06 single point with band energies (12 atoms, 48 k-points, bands at 1 k-point): 89 s on 16 vCPUs (Intel Xeon)."]}}